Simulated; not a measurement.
{"formula": "Y3SnN2", "space_group": "P6_3/mmc", "property": "plasma frequency and Fermi velocity", "method": {"name": "r²SCAN", "program": "The DFT code and BoltzTraP2 26.3.1", "known_error": "In our tests on 28 metals, its plasma frequencies missed the measured ones by 13% in the median and were mostly too high, most of all in the magnets Fe and FeSn, at 1.7 and 2.6 times the measured."}, "notes": ["BoltzTraP2 interpolated the bands from 120 irreducible k-points. The sums over the Fermi surface are at 300 K, without spin–orbit coupling. The plasma frequency is Drude's, unscreened. All electrons are taken to have one mean free path λ, which isn't calculated. Correlations that make electrons heavier are left out."], "values": {"plasma_frequency_eV": 3.64, "rms_fermi_velocity_1e5_m_per_s": 6.87, "resistivity_times_mean_free_path_1e-16_ohm_m2": 26.1, "lowest_plasma_frequency_eV": 1.86, "highest_plasma_frequency_eV": 4.26, "resistivity_times_mean_free_path_along_best_axis_1e-16_ohm_m2": 19.2, "resistivity_times_mean_free_path_along_worst_axis_1e-16_ohm_m2": 95.2}, "structure": {"cell": {"a": 3.516, "c": 20.919}, "sites": [["Y", "2a", 0, 0, 0], ["Y", "4f", "1/3", "2/3", 0.1291], ["Sn", "2b", 0, 0, 0.25], ["N", "4f", "1/3", "2/3", 0.5695]], "relaxed_in": "r²SCAN", "starting_structure": "a calculated one from the Open Quantum Materials Database"}, "ground_state": {"method": "r²SCAN", "program": "dft", "energy_above_hull_meV_per_atom": 51, "magnetic_order": "none"}, "notes_on_the_results": {"notes": ["The plasma frequency is 4.26 eV in the ab plane and 1.86 along c, with a root mean square of 3.64. On their own k-mesh, these sums have 0.20 states per eV and atom at the Fermi level.", "The resistivity times λ is 19.2 × 10⁻¹⁶ Ω m² in the ab plane and 95.2 along c, with a harmonic mean of 26.1."]}, "run_times": {"this_property": ["r²SCAN single point with band energies (12 atoms, 242 k-points, bands at 42 k-points): 21 s on 4 vCPUs (AMD EPYC).", "r²SCAN single point with band energies, 2 runs (12 atoms, 242 k-points): 9 s (bands at 120 k-points) and 20 s (bands at 320 k-points) on 16 vCPUs (AMD EPYC).", "BoltzTraP2, band interpolation and Boltzmann transport, 2 runs (12 atoms, 6 bands): 6 s (42 irreducible k-points) and 6 s (120 irreducible k-points) on 4 vCPUs (AMD EPYC).", "Together these used 9.9 vCPU-minutes."]}}